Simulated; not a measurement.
{"formula": "PdIn6Bi2", "space_group": "P-62m", "property": "electric field gradients and quadrupole couplings", "method": {"name": "r²SCAN+rVV10", "program": "our DFT code", "known_error": "In our tests on 74 crystals, 83 quadrupole couplings of various elements lay typically 10% from the measured ones, and within 25% four times in five, though small ones can be far off."}, "notes": ["The gradients are for atoms at rest. Vzz is the tensor's principal value of largest size. A coupling is the size of eQVzz/h, for the isotope's tabulated quadrupole moment Q (Stone, IAEA, INDC(NDS)-0833, 2021, and for Bi arXiv:2503.19488). A site's number counts its element's sites in the structure's order. The gradients are calculated with harder PAW data than usual, which can change the gradients at elements other than Bi by about a tenth.", "Spin–orbit coupling is left out, which can move the gradients at and beside In and Bi. In our tests it moved some heavy elements' by next to nothing, and Bi's in Bi₂Se₃ by over half.", "The gradient at Pd is what is left of large parts that cancel. In our repeats of gradients over 0.3 × 10²¹ V/m² that passed our other checks, our DFT code's and VASP's sizes differed by over a quarter at 3 of 36 sites of Pd and 12 of 55 of Pt.", "At Pd, In1 and In2, a coarser mesh of k-points may change the gradient by up to a quarter, or by 0.04 × 10²¹ V/m² where it is small."], "caution": "Some of these results are doubtful; see the notes after them.", "values": {"sites": {"Pd": {"Vzz_1e21_V_per_m2": 2.09, "asymmetry": 0.0, "isotope": "105Pd", "quadrupole_coupling_size_MHz": 33.3, "highest_NQR_line_MHz": 9.99}, "In1": {"Vzz_1e21_V_per_m2": -8.96, "asymmetry": 0.48, "isotope": "115In", "quadrupole_coupling_size_MHz": 167, "highest_NQR_line_MHz": 27.4}, "In2": {"Vzz_1e21_V_per_m2": 5.0, "asymmetry": 0.87, "isotope": "115In", "quadrupole_coupling_size_MHz": 93.2, "highest_NQR_line_MHz": 14.5}, "Bi": {"Vzz_1e21_V_per_m2": -16.0, "asymmetry": 0.0, "Vzz_axis": "along c", "isotope": "209Bi", "quadrupole_coupling_size_MHz": 163, "highest_NQR_line_MHz": 27.2}}}, "structure": {"cell": {"a": 7.977, "c": 4.259}, "sites": [["Pd", "1a", 0, 0, 0], ["In", "3f", 0.3622, 0, 0], ["In", "3g", 0.7651, 0, 0.5], ["Bi", "2d", "1/3", "2/3", 0.5]], "relaxed_in": "r²SCAN+rVV10", "starting_structure": "a calculated one from the Alexandria database"}, "ground_state": {"method": "r²SCAN+rVV10", "program": "our DFT code", "energy_above_hull_meV_per_atom": 72, "magnetic_order": "none"}, "notes_on_the_results": {"notes": ["By Löwdin's projections, Bi's p orbital along the axis of Vzz holds 1.10 electrons, and the two across it 1.02 each on average. These counts move charge from anions to cations, so they compare only between sites with like neighbours, and to about 0.03 electron. In our tests an imbalance of under 0.2 electron followed the gradient poorly.", "Where the asymmetry is near 1, Vzz's sign and axis say little."]}, "run_times": {"this_property": ["Our DFT code, r²SCAN+rVV10 single point with electric field gradients, 2 runs (9 atoms, 800 eV cutoff): 38 s (960 k-points) and 77 s (2,299 k-points) on 16 vCPUs (AMD EPYC).", "Our DFT code, r²SCAN+rVV10 single point (9 atoms, 588 k-points): 47 s on 4 vCPUs (AMD EPYC).", "Together these used 34 vCPU-minutes."]}}